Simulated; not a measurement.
{"formula": "Ni7GaAs2", "space_group": "I4/mmm", "property": "relaxed structure and formation energy", "method": {"name": "r²SCAN", "program": "dft", "known_error": "On compounds other than oxides and halides in our tests, it missed measured formation enthalpies by 0.06 eV per atom and volumes by 1.6% on average. Its competing phases and elements may have used any of our builds. Put on one zero, their energies agreed within 0.13 meV per atom in nine of ten, but about one magnetic run in fifty ended in another state."}, "notes": ["A learned potential took the relaxation's first steps, and DFT finished it. No distortion of lower symmetry was looked for, except any that an order of spins or orbitals brings, so the crystal may be unstable against one.", "The hull is built from a list of measured and predicted phases of these elements, in the same method. Most of those were relaxed by a learned potential and then loosely by DFT, which in a few left the potential's cell as it was.", "In our tests the cohesive energies of 22 transition metals missed by 0.4 eV per atom on average, and a compound carries its elements' errors in proportion.", "The states at the Fermi level are averaged over about 0.1 eV.", "A label such as Ni1 counts that element's sites, in the structure's order.", "Our list of phases has no other structure of this formula, so none was compared."], "values": {"formation_energy_eV_per_atom": -0.251, "energy_above_hull_meV_per_atom": 23, "cohesive_energy_eV_per_atom": 4.37, "band_gap_eV": 0.0, "states_at_fermi_level_per_eV_per_atom": 0.35, "unenhanced_sommerfeld_coefficient_mJ_per_K2_per_mol_of_atoms": 0.82, "density_g_per_cm3": 8.5, "volume_Å3_per_atom": 12.32, "magnetic_order": "none", "dimensions_of_bonding": 3, "is_polar": false, "nearest_neighbours_Å": {"Ni–As": 2.33, "Ni–Ga": 2.5, "Ni–Ni": 2.5}, "neighbours": {"Ni1": "8 Ni at 2.50 Å and 4 Ga at 2.57 Å [cuboctahedron]", "Ni2": "4 As at 2.36 Å and 6 Ni (4 at 2.57 and 2 at 2.96 Å) [NiAs₄ tetrahedron, angles 101 to 114°]", "Ni3": "2 As at 2.33 Å, 7 Ni (2 at 2.50, 4 at 2.57 and 1 at 2.96 Å) and 2 Ga at 2.50 Å", "Ga": "12 Ni (8 at 2.50 and 4 at 2.57 Å) [cuboctahedron]", "As": "8 Ni (4 at 2.33 and 4 at 2.36 Å) [AsNi₈ cube]"}, "shortest_distances_of_other_pairs_Å": {"Ga–Ga": 3.63}, "lowest_mixture_of_other_formulas": [{"formula": "Ni5GaAs", "space_group": "P4/mmm", "share_of_atoms": 0.7, "formation_energy_eV_per_atom": -0.284, "structure_is_by_analogy": true}, {"formula": "Ni12As5", "space_group": "I4/m", "share_of_atoms": 0.207, "formation_energy_eV_per_atom": -0.224, "structure_is_by_analogy": true}, {"formula": "Ni11As8", "space_group": "P4_12_12", "share_of_atoms": 0.093, "formation_energy_eV_per_atom": -0.309, "structure_is_from": "the Materials Project"}], "energy_above_that_mixture_meV_per_atom": 23}, "structure": {"cell": {"a": 3.63, "c": 18.693}, "sites": [["Ni", "2a", 0, 0, 0], ["Ni", "4d", 0, 0.5, 0.25], ["Ni", "8g", 0, 0.5, 0.0919], ["Ga", "2b", 0, 0, 0.5], ["As", "4e", 0, 0, 0.1696]], "relaxed_in": "r²SCAN", "before_relaxation": {"source": "a calculated one from the Alexandria database", "space_group": "I4/mmm", "cell": {"a": 3.669, "c": 18.939}, "sites": [["Ni", "2a", 0, 0, 0], ["Ni", "4d", 0, 0.5, 0.25], ["Ni", "8g", 0, 0.5, 0.0923], ["Ga", "2b", 0, 0, 0.5], ["As", "4e", 0, 0, 0.1698]]}}, "notes_on_the_results": {"notes": ["Through its 4 As, Ni2 shares edges with 6 Ni, and corners with 16 Ni (Ni–As–Ni 101 to 179°). Through its 2 As, Ni3 shares an edge with 1 Ni, and corners with 12 Ni (Ni–As–Ni 67 to 179°). That count leaves out Ga.", "The formation energy is relative to ferromagnetic fcc Ni, α-Ga and black As (not its usual form).", "The relaxed crystal is itself among the listed phases, one from Alexandria.", "No lower state came from starting with parallel or opposed spins."]}, "run_times": {"relaxation_and_ground_state": ["The learned potential PET-OMat, first guess at the structure, which DFT may not use (10 atoms): 12 s on 4 vCPUs (AMD EPYC).", "r²SCAN single point, 11 runs: from 7 s (10 atoms, 256 k-points, spin-polarised, light settings) to 1.9 min (20 atoms, 128 k-points, spin-polarised, light settings) on 4 vCPUs, summing to 6.7 min.", "r²SCAN relaxation (10 atoms, 288 k-points, 5 steps): 67 s on 4 vCPUs (AMD EPYC 7R43).", "r²SCAN single point with band energies (10 atoms, 512 k-points, bands at 184 k-points): 32 s on 4 vCPUs (Intel Xeon Platinum 8488C).", "Together these used 34 vCPU-minutes."]}}